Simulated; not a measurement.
{"formula": "GaSiAsSe", "space_group": "P3m1", "property": "large polarons", "method": {"name": "r²SCAN+rVV10, by Fröhlich's model and Feynman's solution of it, from the band masses, the Born charges and the vibrations at Γ, with the response to a field in r²SCAN", "program": "dft", "known_error": "In our tests on six simple semiconductors and halides, the electrons' coupling lay within 20% of the value that follows from measurements in five (listed by Devreese, arXiv:cond-mat/0004497) and was half of it in CuCl (whose measured phonon we took from memory), and holes, edges of d or f bands and compounds of Pb, Bi or Po weren't tested."}, "notes": ["Spin–orbit coupling is left out. Where an edge is made of the levels of As or Se, other than s levels, it can change that carrier's mass severalfold, and the other values change with the mass.", "Masses are in electron masses, at the polar phonons' energy from each band edge, and α is the Fröhlich coupling. The model leaves out short-range forces, which can trap a carrier whatever its α."], "caution": "Some of these results are doubtful; see the notes after them.", "structure": {"cell": {"a": 3.72, "c": 7.941}, "sites": [["Ga", "1a", 0, 0, 0], ["Si", "1a", 0, 0, 0.2999], ["As", "1b", "1/3", "2/3", 0.4336], ["Se", "1c", "2/3", "1/3", 0.8538]], "relaxed_in": "r²SCAN+rVV10", "starting_structure": "a calculated one from the Alexandria database"}, "values": {"electron_frohlich_coupling": null, "electron_polaron_binding_meV": null, "electron_polaron_mass_m_e": null, "hole_frohlich_coupling": 0.243, "hole_polaron_binding_meV": 7.8, "hole_polaron_mass_m_e": 0.33, "mean_longitudinal_polar_phonon_meV": 32}, "ground_state": {"method": "r²SCAN+rVV10", "program": "dft", "energy_above_hull_meV_per_atom": 39, "magnetic_order": "none"}, "notes_on_the_results": {"notes": ["ε∞ is 8.16 and ε₀ is 9.50, and 1/ε∞ − 1/ε₀, as a mean over directions, is 0.0163. The longitudinal polar modes that screen most lie between 28 and 47 meV.", "Electrons, at L: the conductivity mass is 0.43, and α uses ⟨√m⟩² = 0.52. Summed over the polar modes, α is 0.25, and with a mean phonon of 32 meV the length √(ħ/2mω) is 15.2 Å. The polaron is bound by 8.0 meV, and its mass is 0.46. With the band's anisotropy, the coupling is taken to add to the polaron's mass as α = 0.29 would in a round band. By direction and band, the masses run from about 0.21 to 1.0 or more, so one mass stands for them only roughly. None of these numbers for the electrons counts as a value, since in r²SCAN+rVV10 another valley at M, or a flat stretch of the band, lies within 0.05 eV of their edge, and the model leaves that out.", "Holes, at A: the conductivity mass is 0.31, and α uses ⟨√m⟩² = 0.45. Summed over the polar modes, α is 0.24, and with a mean phonon of 32 meV the length √(ħ/2mω) is 16.2 Å. The polaron is bound by 7.8 meV, and its mass is 0.33. With the band's anisotropy, the coupling is taken to add to the polaron's mass as α = 0.34 would in a round band. By direction and band, the masses run from about 0.12 to 1.3 or more, so one mass stands for them only roughly.", "With so narrow a calculated gap, ε∞ and a light band's mass can be far off, and the polarons' values with them.", "The remaining notes are on the crystal's structure and ground state.", "At its size, the gap in r²SCAN+rVV10 is typically 20 to 40% too narrow, by our tests, and can be under half the real one."]}, "run_times": {"this_property": ["r²SCAN+rVV10 finite-difference Γ-point phonons with their ground state (4 atoms, 243 k-points): 19 s on 16 vCPUs (AMD EPYC).", "r²SCAN DFPT permittivity and Born charges with their ground state (4 atoms, 243 k-points, 1,125-point k-mesh for the density and further k-points of its own for the field's response): 61 s on 4 vCPUs (AMD EPYC).", "r²SCAN+rVV10 single point with band energies, 5 runs (4 atoms, 108 k-points): from 5 s (bands at 16 k-points) to 8 s (bands at 5 k-points) on 4 vCPUs (AMD EPYC), summing to 32 s.", "Together these used 11 vCPU-minutes."]}}